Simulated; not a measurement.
{"material": "Hf0.5Zr0.5O2 with Tm on 18.8% of the cation sites and compensating vacancies on 4.69% of the O sites, stress-free", "wanted": "its permittivity, stiffness and piezoelectric constants", "series": ["Hf0.5Zr0.5O2 with 6 X on cation sites and 3 anion vacancies, in a cell of 32 formula units, stress-free: the element X changes", "Hf0.5Zr0.5O2 with 2n Tm on cation sites and n anion vacancies, in a cell of 32 formula units, stress-free: the number n changes", "Fluorite oxides with 6 Tm on cation sites and 3 anion vacancies, in a cell of 32 formula units, stress-free: the host changes"], "method": "Plane-wave PAW DFT in our DFT code, at 0 K, in a neutral periodic cell of 32 formula units, Hf13Zr13Tm6O61, with a smooth cutoff centred at 570 eV (510 in HSE06). Structures were searched with the learned potential PET-MAD, and relaxed on the forces of r²SCAN+rVV10. The cations are in one fixed quasi-random arrangement. Vacancies and guest anions are on the lowest sites that a search of each stress-free phase found. The search for the tetragonal phase leans against forms in which Hf and Zr lose their eighth bond, so such a form can lie lower. The cell's edges are relaxed and its angles held, but for the monoclinic one. The 4f shell of Tm is held in the core. Values in r²SCAN, PBEsol, LDA and HSE06 are each relaxed again in that functional, on its own lattice. Gaps are between the last filled and the first empty level on four k-points that include Γ, after a search for lower electronic states. Optical permittivities and Born charges are by perturbation theory, on k-points that our DFT code refines. The ions' harmonic response, the stiffness and the Berry phases are by finite differences on the k-point (¼, ¼, ¼), and in HSE06 on those four points.", "definitions": "Permittivities are relative and at fixed strain, stiffnesses are at fixed field, and piezoelectric constants are the proper ones. All are those of one domain, with no part from moving walls, hopping defects or a change of phase. Axes 1, 2 and 3 are x, y and z, which lie along or near each cell's a, b and c. In the polar phase a is the long axis, and c points along the polarisation as counted from the fluorite structure. The tetragonal phase has a cell like the fluorite's, and its fourfold axis is that of its largest shift, which is usually a. d33f is along c, with the plane across it clamped. A mean is a third of the trace. The effective polar frequency is that at which one vibration with all the Born charges' strength would give the ions' part of the permittivity. The shifts are means along axis 3, for a field or a strain along it, and linearity is tested only there. Coordinations are Hoppe's effective ones.", "known_errors": ["Mean errors of r²SCAN+rVV10 against measurements at room temperature, with marks that were set beforehand: monoclinic and polar fluorites' static permittivity, 17% on 4 values (mark 25%); bulk yttria-stabilised zirconia's static permittivity, 21% on 4 values (mark 20%) and 44% on 1 change with doping, which misses; doped tetragonal and cubic films' static permittivity, 41% on 6 values (mark 25%), which misses; yttria-stabilised zirconia's optical permittivity, 9% on 1 value (mark 10%).", "For HfO2 and its alloys alone, the sizes were off by these amounts: static permittivity −31 to +145% (8 values).", "For ZrO2 and its alloys alone, the sizes were off by these amounts: static permittivity −11 to +27% (6 values); optical permittivity +9% (1 value).", "Laboratories differ by up to about half on these permittivities. Stiffnesses, piezoelectric constants, strained films and uncompensated vacancies weren't checked against measurements.", "Against denser k-meshes, in one or two doped cells, the semilocal permittivities, stiffnesses and e33 moved by 0.2% at most, and the shears' e by under 2%, but the one k-point splits tetragonal HfO2's two equal principal values by up to 6%.", "In 16 polar cells VASP, along our DFT code's patterns of shifts, differed on average by 2.9% in the ions' part of ε33, 3.7% in e33 and 0.6% in C33.", "In 3 doped hafnias, the standard deviation between two or three quasi-random arrangements was 0 to 2% in the monoclinic phase's mean static permittivity, 1 to 5% in the polar one's, 18 to 39% in the tetragonal one's and 7 to 43% in e33.", "In 5 doped zirconias, the standard deviation between two or three quasi-random arrangements was 0 to 1% in the monoclinic phase's mean static permittivity, 1 to 10% in the polar one's, 2 to 7% in the tetragonal one's and 3 to 32% in e33."], "doubts": ["Some of these results are doubtful; see the notes after them."], "phases": {"polar orthorhombic (Pca2₁)": {"mean_static_permittivity": {"r²SCAN+rVV10": 24.3, "r²SCAN": 24.8, "PBEsol": 26.0, "LDA": 27.8, "HSE06": 24.1}, "static_permittivity_11_22_33": {"r²SCAN+rVV10": [20.9, 24.1, 28.0], "r²SCAN": [21.4, 24.9, 28.1], "PBEsol": [22.3, 26.0, 29.8], "LDA": [21.4, 25.3, 36.7], "HSE06": [20.8, 24.1, 27.3]}, "mean_optical_permittivity": {"r²SCAN+rVV10": 4.67, "r²SCAN": 4.65, "PBEsol": 5.07, "LDA": 5.08, "HSE06": 4.35}, "e33_C_per_m2": {"r²SCAN+rVV10": -0.49, "r²SCAN": -0.37, "PBEsol": -0.43, "LDA": -0.44, "HSE06": -0.29}, "e31_C_per_m2": {"r²SCAN+rVV10": 0.18, "r²SCAN": -0.06, "PBEsol": 0.3, "LDA": 1.73, "HSE06": -0.06}, "e32_C_per_m2": {"r²SCAN+rVV10": -0.69, "r²SCAN": -0.66, "PBEsol": -0.6, "LDA": -0.56, "HSE06": -0.58}, "e15_C_per_m2": {"r²SCAN+rVV10": 0.23, "r²SCAN": 0.19, "PBEsol": 0.22, "LDA": 0.34, "HSE06": 0.18}, "e24_C_per_m2": {"r²SCAN+rVV10": 0.77, "r²SCAN": 0.76, "PBEsol": 0.83, "LDA": 0.97, "HSE06": 0.7}, "d33_pm_per_V": {"r²SCAN+rVV10": -1.1, "r²SCAN": -0.6, "PBEsol": -1.2, "LDA": -2.5, "HSE06": -0.4}, "d31_pm_per_V": {"r²SCAN+rVV10": 1.7, "r²SCAN": 0.7, "PBEsol": 2.1, "LDA": 7.3, "HSE06": 0.6}, "d32_pm_per_V": {"r²SCAN+rVV10": -2.0, "r²SCAN": -1.8, "PBEsol": -2.0, "LDA": -3.3, "HSE06": -1.6}, "d15_pm_per_V": {"r²SCAN+rVV10": 3.6, "r²SCAN": 3.1, "PBEsol": 3.8, "LDA": 5.7, "HSE06": 3.0}, "d24_pm_per_V": {"r²SCAN+rVV10": 10.8, "r²SCAN": 10.7, "PBEsol": 12.5, "LDA": 14.5, "HSE06": 9.6}, "d33f_pm_per_V": {"r²SCAN+rVV10": -1.32, "r²SCAN": -1.0, "PBEsol": -1.22, "LDA": -1.22, "HSE06": -0.78}, "C11_C22_C33_GPa": {"r²SCAN+rVV10": [357, 388, 389], "r²SCAN": [345, 383, 384], "PBEsol": [341, 373, 373], "LDA": [349, 399, 399], "HSE06": [344, 389, 390]}, "C23_C13_C12_GPa": {"r²SCAN+rVV10": [136, 120, 140], "r²SCAN": [132, 113, 132], "PBEsol": [133, 118, 135], "LDA": [145, 133, 148], "HSE06": [132, 109, 129]}, "C44_C55_C66_GPa": {"r²SCAN+rVV10": [71, 62, 88], "r²SCAN": [70, 60, 85], "PBEsol": [66, 58, 83], "LDA": [68, 59, 87], "HSE06": [72, 60, 84]}, "Hill_bulk_and_shear_moduli_GPa": {"r²SCAN+rVV10": [214, 90], "r²SCAN": [207, 88], "PBEsol": [206, 85], "LDA": [222, 87], "HSE06": [206, 89]}, "gap_eV": {"r²SCAN+rVV10": 3.82, "r²SCAN": 3.88, "PBEsol": 3.4, "LDA": 3.37, "HSE06": 4.98}, "lattice_constants_A": {"r²SCAN+rVV10": [5.243, 5.088, 5.13], "r²SCAN": [5.259, 5.1, 5.143], "PBEsol": [5.234, 5.082, 5.123], "LDA": [5.183, 5.043, 5.081], "HSE06": [5.252, 5.096, 5.138]}, "what_explains_them_in_r²SCAN+rVV10": {"volume_per_cation_site_A3": 34.21, "density_g_per_cm3": 8.336, "by_element": {"Tm": {"coordination": 6.7, "bond_A": 2.281, "bader_charge_e": 2.22, "mean_born_charge_e": 3.9, "shift_against_O_pm_per_MV_per_cm": 1.33, "shift_against_O_pm_per_percent_of_strain": -0.88}, "Hf": {"coordination": 6.5, "bond_A": 2.125, "bader_charge_e": 2.72, "mean_born_charge_e": 5.13, "shift_against_O_pm_per_MV_per_cm": 1.01, "shift_against_O_pm_per_percent_of_strain": -0.4}, "Zr": {"coordination": 6.5, "bond_A": 2.137, "bader_charge_e": 2.68, "mean_born_charge_e": 5.23, "shift_against_O_pm_per_MV_per_cm": 1.1, "shift_against_O_pm_per_percent_of_strain": -0.42}, "O": {"coordination": 3.4, "bond_A": 2.151, "bader_charge_e": -1.37, "mean_born_charge_e": -2.59}}, "largest_shear_stress_that_the_held_shape_leaves_GPa": 1.1, "anions'_mean_polar_shift_A": 0.188, "vacancies'_and_guest_anions'_sites": [{"what": "anion vacancy", "bonded_sites": ["Tm", "Tm", "Zr"], "nearest_dopant_A": 2.0, "nearest_vacancy_A": 5.8}, {"what": "anion vacancy", "bonded_sites": ["Hf", "Hf", "Zr"], "nearest_dopant_A": 3.5, "nearest_vacancy_A": 2.7}, {"what": "anion vacancy", "bonded_sites": ["Zr", "Zr", "Zr"], "nearest_dopant_A": 4.2, "nearest_vacancy_A": 2.7}], "effective_polar_frequency_per_cm": 278, "ions'_part_of_the_permittivity_33": {"linear": 23.4, "between fields of ±1 MV/cm": 23.8}, "with_the_ions_clamped": {"e33_C_per_m2": 0.41, "C33_GPa": 425}, "ions'_part_of_e33_C_per_m2": {"linear": -0.9, "between strains of ±0.5%": -0.9}}}, "tetragonal (P4₂/nmc)": {"mean_static_permittivity": {"r²SCAN+rVV10": 32.8, "r²SCAN": 34.8, "PBEsol": 36.4, "LDA": 31.1, "HSE06": 33.9}, "static_permittivity's_principal_values": {"r²SCAN+rVV10": [27.6, 31.8, 38.9], "r²SCAN": [28.9, 32.7, 42.8], "PBEsol": [29.3, 34.0, 46.0], "LDA": [27.3, 32.5, 33.5], "HSE06": [27.6, 32.1, 41.8]}, "mean_optical_permittivity": {"r²SCAN+rVV10": 4.75, "r²SCAN": 4.73, "PBEsol": 5.17, "LDA": 5.18, "HSE06": 4.43}, "Hill_bulk_and_shear_moduli_GPa": {"r²SCAN+rVV10": [205, 72]}, "gap_eV": {"r²SCAN+rVV10": 4.41, "r²SCAN": 4.43, "PBEsol": 3.9, "LDA": 3.87, "HSE06": 5.62}, "lattice_constants_A": {"r²SCAN+rVV10": [5.12, 5.119, 5.115], "r²SCAN": [5.134, 5.133, 5.131], "PBEsol": [5.111, 5.11, 5.106], "LDA": [5.067, 5.064, 5.06], "HSE06": [5.125, 5.127, 5.123]}, "share_of_Hf_and_Zr_with_eight_bonds_of_those_that_vacancies_allow": {"r²SCAN+rVV10": 0.8, "r²SCAN": 0.8, "PBEsol": 0.8, "LDA": 0.8, "HSE06": 0.74}, "note": "In r²SCAN+rVV10 it's nearer to the cubic phase than to the tetragonal one.", "what_explains_them_in_r²SCAN+rVV10": {"volume_per_cation_site_A3": 33.52, "density_g_per_cm3": 8.508, "by_element": {"Tm": {"coordination": 7.4, "bond_A": 2.296, "bader_charge_e": 2.22, "mean_born_charge_e": 3.92, "shift_against_O_pm_per_MV_per_cm": 0.9}, "Hf": {"coordination": 6.7, "bond_A": 2.138, "bader_charge_e": 2.73, "mean_born_charge_e": 5.22, "shift_against_O_pm_per_MV_per_cm": 0.98}, "Zr": {"coordination": 7.0, "bond_A": 2.168, "bader_charge_e": 2.7, "mean_born_charge_e": 5.36, "shift_against_O_pm_per_MV_per_cm": 1.31}, "O": {"coordination": 3.6, "bond_A": 2.173, "bader_charge_e": -1.37, "mean_born_charge_e": -2.64}}, "largest_shear_stress_that_the_held_shape_leaves_GPa": 0.5, "anions'_mean_tetragonal_shift_along_a_b_c_A": [0.07, 0.09, 0.08], "vacancies'_and_guest_anions'_sites": [{"what": "anion vacancy", "bonded_sites": ["Tm", "Zr", "Zr", "Zr"], "nearest_dopant_A": 2.2, "nearest_vacancy_A": 5.7}, {"what": "anion vacancy", "bonded_sites": ["Hf", "Hf", "Hf", "Zr"], "nearest_dopant_A": 4.2, "nearest_vacancy_A": 5.7}, {"what": "anion vacancy", "bonded_sites": ["Hf", "Hf", "Hf", "Tm"], "nearest_dopant_A": 2.2, "nearest_vacancy_A": 5.7}], "effective_polar_frequency_per_cm": 237, "ions'_part_of_the_permittivity_33": {"linear": 28.3, "between fields of ±1 MV/cm": 28.4}}}, "monoclinic (P2₁/c)": {"mean_static_permittivity": {"r²SCAN+rVV10": 17.4, "r²SCAN": 17.7, "PBEsol": 18.2, "LDA": 17.3, "HSE06": 17.1}, "static_permittivity's_principal_values": {"r²SCAN+rVV10": [15.5, 17.9, 18.9], "r²SCAN": [15.7, 18.3, 19.3], "PBEsol": [16.0, 18.7, 19.8], "LDA": [15.4, 17.7, 18.9], "HSE06": [15.3, 17.6, 18.5]}, "mean_optical_permittivity": {"r²SCAN+rVV10": 4.51, "r²SCAN": 4.48, "PBEsol": 4.88, "LDA": 4.89, "HSE06": 4.19}, "Hill_bulk_and_shear_moduli_GPa": {"r²SCAN+rVV10": [178, 86]}, "gap_eV": {"r²SCAN+rVV10": 4.05, "r²SCAN": 4.08, "PBEsol": 3.6, "LDA": 3.55, "HSE06": 5.22}, "lattice_constants_A": {"r²SCAN+rVV10": [5.32, 5.177, 5.21], "r²SCAN": [5.345, 5.196, 5.218], "PBEsol": [5.32, 5.177, 5.204], "LDA": [5.267, 5.132, 5.164], "HSE06": [5.343, 5.2, 5.21]}, "what_explains_them_in_r²SCAN+rVV10": {"angles_deg": [90.0, 90.0, 98.7], "volume_per_cation_site_A3": 35.46, "density_g_per_cm3": 8.043, "by_element": {"Tm": {"coordination": 6.5, "bond_A": 2.256, "bader_charge_e": 2.2, "mean_born_charge_e": 3.84, "shift_against_O_pm_per_MV_per_cm": 0.55}, "Hf": {"coordination": 6.6, "bond_A": 2.124, "bader_charge_e": 2.72, "mean_born_charge_e": 5.12, "shift_against_O_pm_per_MV_per_cm": 0.53}, "Zr": {"coordination": 6.2, "bond_A": 2.121, "bader_charge_e": 2.66, "mean_born_charge_e": 5.1, "shift_against_O_pm_per_MV_per_cm": 0.53}, "O": {"coordination": 3.4, "bond_A": 2.141, "bader_charge_e": -1.36, "mean_born_charge_e": -2.56}}, "largest_shear_stress_that_the_held_shape_leaves_GPa": 0.9, "vacancies'_and_guest_anions'_sites": [{"what": "anion vacancy", "bonded_sites": ["Hf", "Tm", "Tm"], "nearest_dopant_A": 2.0, "nearest_vacancy_A": 5.5}, {"what": "anion vacancy", "bonded_sites": ["Zr", "Zr", "Zr"], "nearest_dopant_A": 3.8, "nearest_vacancy_A": 5.2}, {"what": "anion vacancy", "bonded_sites": ["Hf", "Zr", "Zr"], "nearest_dopant_A": 3.6, "nearest_vacancy_A": 5.2}], "effective_polar_frequency_per_cm": 338, "ions'_part_of_the_permittivity_33": {"linear": 13.3, "between fields of ±1 MV/cm": 13.3}}}}, "changes": {"from": "Hf0.5Zr0.5O2, stress-free", "the polar phase's mean static permittivity": {"r²SCAN+rVV10": 1.4, "r²SCAN": 1.2, "PBEsol": 1.8, "LDA": 5.1, "HSE06": 1.4, "methods_agree_on_the_sign": "yes"}, "the polar phase's e33, in C/m²": {"r²SCAN+rVV10": 1.03, "r²SCAN": 1.0, "PBEsol": 1.01, "LDA": 1.17, "HSE06": 1.06, "methods_agree_on_the_sign": "yes"}, "the polar phase's d33 with its plane clamped, in pm/V": {"r²SCAN+rVV10": 2.56, "r²SCAN": 2.48, "PBEsol": 2.6, "LDA": 2.94, "HSE06": 2.54, "methods_agree_on_the_sign": "yes"}, "the tetragonal phase's mean static permittivity": {"r²SCAN+rVV10": -27.4, "r²SCAN": -42.5, "PBEsol": -27.0, "LDA": -15.1, "HSE06": -29.0, "methods_agree_on_the_sign": "yes"}, "the monoclinic phase's mean static permittivity": {"r²SCAN+rVV10": -1.1, "r²SCAN": -1.1, "PBEsol": -1.2, "LDA": -1.2, "HSE06": -1.0, "methods_agree_on_the_sign": "yes"}}, "r²SCAN+rVV10_structure_of_the_polar_phase": {"cell_A": [[10.487, 0.0, 0.0], [0.0, 10.176, 0.0], [0.0, 0.0, 10.26]], "fractional_positions": {"Tm": "0.9840 0.9989 0.0042; 0.7632 0.4756 0.7272; 0.4856 0.7622 0.7321; 0.5008 0.4868 0.4989; 0.5040 0.2545 0.2500; 0.2664 0.4952 0.7474", "Hf": "0.9818 0.9876 0.5145; 0.0181 0.7602 0.2566; 0.9966 0.4913 0.4975; 0.0197 0.2573 0.7538; 0.7383 0.7474 0.5069; 0.7603 0.2491 0.4817; 0.5108 0.7498 0.2386; 0.4835 0.4941 0.0036; 0.5086 0.2630 0.7683; 0.2619 0.9953 0.2523; 0.2318 0.7610 0.0048; 0.2345 0.7647 0.5047; 0.2330 0.2684 0.0099", "Zr": "0.0144 0.7505 0.7591; 0.9835 0.4984 0.9963; 0.0116 0.2609 0.2438; 0.7632 0.9866 0.7561; 0.7667 0.9898 0.2621; 0.7416 0.7702 0.0172; 0.7659 0.4926 0.2492; 0.7356 0.2626 0.0011; 0.4895 0.9922 0.9913; 0.4997 0.9783 0.4756; 0.2435 0.9926 0.7606; 0.2656 0.5009 0.2506; 0.2362 0.2619 0.4842", "O": "0.8608 0.8529 0.8803; 0.8803 0.8476 0.6304; 0.8695 0.8591 0.3851; 0.8794 0.8581 0.1404; 0.9099 0.5972 0.8286; 0.8407 0.5891 0.5574; 0.9395 0.5937 0.3193; 0.8172 0.5978 0.0740; 0.8703 0.3438 0.8703; 0.8973 0.3458 0.6121; 0.8742 0.3635 0.3676; 0.8850 0.3662 0.1187; 0.9278 0.0904 0.8150; 0.8179 0.0871 0.5849; 0.9108 0.1123 0.3561; 0.8189 0.1107 0.1077; 0.6159 0.8690 0.8763; 0.6294 0.9003 0.6151; 0.6166 0.8663 0.3688; 0.6356 0.9026 0.1280; 0.6173 0.6306 0.6238; 0.6790 0.6448 0.3386; 0.5775 0.6587 0.0734; 0.6159 0.3982 0.8750; 0.6373 0.3238 0.6199; 0.6353 0.3767 0.3716; 0.6346 0.3945 0.1222; 0.6699 0.1446 0.8325; 0.6435 0.1148 0.3754; 0.5697 0.1551 0.0669; 0.3506 0.8658 0.8764; 0.3654 0.9069 0.6096; 0.3725 0.8594 0.3664; 0.3893 0.8664 0.1218; 0.4379 0.5932 0.8422; 0.3521 0.6326 0.5897; 0.4337 0.5961 0.3215; 0.3256 0.6080 0.0846; 0.3706 0.3511 0.8828; 0.3861 0.3272 0.6227; 0.3603 0.3721 0.3746; 0.3761 0.3693 0.1249; 0.4260 0.0884 0.8088; 0.3865 0.1168 0.3976; 0.3281 0.1072 0.0981; 0.1121 0.8898 0.8775; 0.1257 0.8819 0.6325; 0.1152 0.9010 0.3836; 0.1398 0.8936 0.1351; 0.1687 0.6539 0.8453; 0.0889 0.6449 0.5866; 0.1830 0.6646 0.3360; 0.0662 0.6643 0.0824; 0.1125 0.3899 0.8767; 0.1353 0.3827 0.6161; 0.1195 0.3907 0.3703; 0.1321 0.4050 0.1249; 0.1791 0.1570 0.8426; 0.1073 0.1302 0.5920; 0.1649 0.1550 0.3211; 0.0741 0.1693 0.0803"}}, "notes_on_the_results": {"doubts": ["In every method the polar cell lies 33 to 37% of the way from the pure phase to the tetragonal phase, so its piezoelectric constants can be far from an undistorted one's.", "In HSE06 the tetragonal cell has distorted with the cell's own period, and only 74% of the Hf and Zr that could have eight bonds keep them. That can halve its permittivity."]}, "run_times": ["one phase's search with PET-MAD, and its r²SCAN+rVV10 relaxations in our DFT code, 6 runs (93 atoms): 978 to 8,443 s each on 8 vCPUs (AMD EPYC, Intel Xeon).", "r²SCAN+rVV10 relaxations and responses to fields and strains, for 3 phases, in our DFT code (93 atoms): 5,093 s on 16 vCPUs (Intel Xeon).", "the phases relaxed again in r²SCAN, in our DFT code, with steps from PET-MAD (93 atoms): 521 s on 8 vCPUs (Intel Xeon).", "r²SCAN relaxations and responses to fields and strains, for 3 phases, in our DFT code (93 atoms): 2,039 s on 16 vCPUs (Intel Xeon).", "the phases relaxed again in PBEsol, in our DFT code, with steps from PET-MAD (93 atoms): 210 s on 8 vCPUs (Intel Xeon).", "PBEsol relaxations and responses to fields and strains, for 3 phases, in our DFT code (93 atoms): 3,606 s on 16 vCPUs (Intel Xeon).", "the phases relaxed again in LDA, in our DFT code, with steps from PET-MAD (93 atoms): 214 s on 8 vCPUs (Intel Xeon).", "LDA relaxations and responses to fields and strains, for 3 phases, in our DFT code (93 atoms): 1,601 s on 16 vCPUs (Intel Xeon).", "HSE06 relaxations and responses to fields and strains, for 3 phases, in our DFT code (93 atoms): 471 s on one H100."]}